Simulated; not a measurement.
{"formula": "LaBr3", "space_group": "P6_3/m", "property": "relaxed structure and ground state", "method": {"name": "AM05", "program": "VASP 6.6.1", "in_general": "The crystal is relaxed with density functional theory in VASP, a plane-wave PAW code, using AM05, a GGA functional, with spin. DFT starts from a learned potential's guess (PET-MAD or PET-OMat) where that lies near the starting structure, and from the starting structure too where the guess goes far. A few collinear magnetic orders are tried wherever a moment survives, and the relaxation keeps the starting symmetry unless such an order lowers it. All this is at 0 K, for perfectly ordered crystals, without zero-point energy, spin–orbit coupling, a Hubbard U or long-range dispersion forces. VASP gives the energies, forces and stresses, and our own optimiser moves the atoms and the cell, with the stress corrected for the finite cutoff."}, "values": {"volume_Å3_per_atom": 30.97, "density_g_per_cm3": 5.08, "formation_energy_eV_per_atom": -1.993, "band_gap_eV": 3.08, "least_direct_gap_eV": 3.13, "magnetic_order": "none"}, "structure": {"cell": {"a": 8.012, "c": 4.456}, "sites": [["La", "2c", "1/3", "2/3", 0.25], ["Br", "6h", 0.3893, 0.0871, 0.25]], "relaxed_in": "AM05", "starting_structure": "a measured one from the Crystallography Open Database", "before_relaxation": {"space_group": "P6_3/m", "cell": {"a": 7.965, "c": 4.512}, "sites": [["La", "2c", "1/3", "2/3", 0.25], ["Br", "6h", 0.3851, 0.0863, 0.25]]}}, "measured": ["Measured at an unlisted temperature: a = 7.965 Å and c = 4.512 Å (Krämer et al., Zeitschrift für anorganische und allgemeine Chemie 575, 61, 1989; COD 1540318). The relaxed volume is 0.1% smaller. In the measured cell, the relaxed fractional coordinates put every atom within 0.04 Å of its measured place."], "notes_on_the_results": {"notes": ["Relaxed LaBr₃: space group P6_3/m, 8 atoms in the primitive cell, 30.97 Å³ per atom, 5.08 g/cm³", "Neighbours: La has 9 Br (6 at 3.07 and 3 at 3.17 Å) [LaBr₉ tricapped trigonal prism]. Br has 3 La (2 at 3.07 and 1 at 3.17 Å).", "Formation energy: −1.993 eV per atom, from double hcp La (space group P6_3/mmc) and solid Br₂ (space group Cmce).", "Magnetism: no moments survive from a start with parallel spins.", "Band gap (AM05): 3.08 eV, indirect, from Γ to A. The least direct gap is 3.13 eV, at Γ."]}, "run_times": {"this_calculation": ["VASP, AM05 single point, 2 runs (8 atoms): 24 s (36 k-points, spin-polarised, light settings) and 35 s (112 k-points) on 16 vCPUs (AMD EPYC).", "The learned potential PET-OMat, finite-difference Hessian to precondition DFT's relaxation (8 atoms): 9 s on 4 vCPUs (AMD EPYC).", "VASP, AM05 relaxation (8 atoms, 36 k-points, 3 steps): 2.3 min on 16 vCPUs (Intel Xeon).", "VASP, AM05 single point with band energies (8 atoms, 45 k-points, bands at 70 k-points): 59 s on 16 vCPUs (AMD EPYC).", "Together these used 68 vCPU-minutes."]}}